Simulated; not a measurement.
{"series": "Ru in conducting borides, oxides and phosphides, on a metal's site", "what_changes": "the host", "about": "These values are gathered from the members' own records, and the series may have further members that aren't given here. A pair of members is compared in the methods that have both. The methods disagree on it if two put it in opposite orders, each by more than any stated margin, and it's otherwise too close to tell if one is within that margin. Signs are counted likewise. A percentage is null where the mean size is within the margin. Agreement between methods doesn't show that they're right.", "quantities": [{"quantity": "the solution energy from the guest's element, with the replaced atom going to its own pure element, in eV", "methods_and_checks": ["Calculated in the DFT code at 0 K, at r²SCAN's structures, which began from a learned potential's search. The other methods are single points. These solution energies haven't been checked against measurements."], "members": [{"member": "TiB₂ (Ti site)", "note": "Its own record lists a doubt.", "r²SCAN": 4.09, "PBEsol": 3.94, "RPBE": 3.75, "optB86b-vdW": 3.94}, {"member": "ZrB₂ (Zr site)", "note": "Its own record lists a doubt.", "r²SCAN": 4.62, "PBEsol": 4.54, "RPBE": 4.28, "optB86b-vdW": 4.47}, {"member": "NbB₂ (Nb site)", "note": "Its own record lists a doubt.", "r²SCAN": 2.41, "PBEsol": 2.6, "RPBE": 2.32, "optB86b-vdW": 2.48}, {"member": "MoP (Mo site)", "r²SCAN": 0.84, "PBEsol": 0.94, "RPBE": 0.84, "optB86b-vdW": 0.92}, {"member": "HfB₂ (Hf site)", "note": "Its own record lists a doubt.", "r²SCAN": 4.65, "PBEsol": 4.56, "RPBE": 4.26, "optB86b-vdW": 4.47}, {"member": "TaB₂ (Ta site)", "note": "Its own record lists a doubt.", "r²SCAN": 1.81, "PBEsol": 2.06, "RPBE": 1.66, "optB86b-vdW": 1.9}, {"member": "IrO₂ (Ir site)", "r²SCAN": -0.83, "PBEsol": -0.8, "RPBE": -0.82, "optB86b-vdW": -0.83}], "agreement": {"margin": 0.05, "all methods": {"on_each_member's_sign": {"agree": 7, "disagree": 0}, "on_each_pair's_order": {"agree": 20, "disagree": 0, "too_close_to_tell": 1}}, "PBEsol against r²SCAN": {"on_each_member's_sign": {"agree": 7, "disagree": 0}, "on_each_pair's_order": {"agree": 20, "disagree": 0, "too_close_to_tell": 1}, "mean_difference": 0.0357, "mean_absolute_difference_as_percent_of_the_mean_size": 4.6, "mean_absolute_difference_in_changes_between_members_as_percent_of_their_mean_size": 7.4}, "RPBE against r²SCAN": {"on_each_member's_sign": {"agree": 7, "disagree": 0}, "on_each_pair's_order": {"agree": 20, "disagree": 0, "too_close_to_tell": 1}, "mean_difference": -0.186, "mean_absolute_difference_as_percent_of_the_mean_size": 6.9, "mean_absolute_difference_in_changes_between_members_as_percent_of_their_mean_size": 8.1}, "optB86b-vdW against r²SCAN": {"on_each_member's_sign": {"agree": 7, "disagree": 0}, "on_each_pair's_order": {"agree": 20, "disagree": 0, "too_close_to_tell": 1}, "mean_difference": -0.0343, "mean_absolute_difference_as_percent_of_the_mean_size": 3.7, "mean_absolute_difference_in_changes_between_members_as_percent_of_their_mean_size": 5.7}}}, {"quantity": "the migration barrier of the guest and a vacancy as a pair, along the easiest direction, in eV", "methods_and_checks": ["Calculated in the DFT code at 0 K, at r²SCAN's structures, which began from a learned potential's search. The other methods are single points. In compounds, activation energies were on average 51% off the measured ones, and 9 of 10 were too high. That misses our mark for the values."], "members": [{"member": "TiB₂ (Ti site)", "note": "Its own record lists a doubt.", "r²SCAN": 5.72, "PBEsol": 5.89, "RPBE": 5.48, "optB86b-vdW": 5.68}, {"member": "ZrB₂ (Zr site)", "note": "A host atom's hop limits the path, and atoms can take wrong sites well under its top. Cycles with two host atoms on wrong sites weren't tried, so the barrier is an upper bound. Its own record lists a doubt.", "r²SCAN": 5.02, "PBEsol": 5.31, "RPBE": 4.95, "optB86b-vdW": 5.11}, {"member": "NbB₂ (Nb site)", "note": "A host atom's hop limits the path, and atoms can take wrong sites well under its top. Cycles with two host atoms on wrong sites weren't tried, so the barrier is an upper bound. Its own record lists a doubt.", "r²SCAN": 4.71, "PBEsol": 5.0, "RPBE": 4.6, "optB86b-vdW": 4.67}, {"member": "MoP (Mo site)", "r²SCAN": 3.95, "PBEsol": 4.09, "RPBE": 3.76, "optB86b-vdW": 3.9}, {"member": "HfB₂ (Hf site)", "note": "Its own record lists a doubt.", "r²SCAN": 5.43, "PBEsol": 5.69, "RPBE": 5.22, "optB86b-vdW": 5.44}, {"member": "TaB₂ (Ta site)", "note": "A host atom's hop limits the path, and atoms can take wrong sites well under its top. Cycles with two host atoms on wrong sites weren't tried, so the barrier is an upper bound. Its own record lists a doubt.", "r²SCAN": 4.79, "PBEsol": 5.02, "RPBE": 4.59, "optB86b-vdW": 4.66}, {"member": "IrO₂ (Ir site)", "note": "Its own record lists a doubt.", "r²SCAN": 4.84, "PBEsol": 4.5, "RPBE": 3.92, "optB86b-vdW": 4.36}], "agreement": {"margin": 0.05, "all methods": {"on_each_member's_sign": {"agree": 7, "disagree": 0}, "on_each_pair's_order": {"agree": 18, "disagree": 1, "too_close_to_tell": 2}}, "PBEsol against r²SCAN": {"on_each_member's_sign": {"agree": 7, "disagree": 0}, "on_each_pair's_order": {"agree": 18, "disagree": 1, "too_close_to_tell": 2}, "mean_difference": 0.149, "mean_absolute_difference_as_percent_of_the_mean_size": 5.0, "mean_absolute_difference_in_changes_between_members_as_percent_of_their_mean_size": 32.7}, "RPBE against r²SCAN": {"on_each_member's_sign": {"agree": 7, "disagree": 0}, "on_each_pair's_order": {"agree": 18, "disagree": 1, "too_close_to_tell": 2}, "mean_difference": -0.277, "mean_absolute_difference_as_percent_of_the_mean_size": 5.6, "mean_absolute_difference_in_changes_between_members_as_percent_of_their_mean_size": 40.5}, "optB86b-vdW against r²SCAN": {"on_each_member's_sign": {"agree": 7, "disagree": 0}, "on_each_pair's_order": {"agree": 18, "disagree": 1, "too_close_to_tell": 2}, "mean_difference": -0.0914, "mean_absolute_difference_as_percent_of_the_mean_size": 2.4, "mean_absolute_difference_in_changes_between_members_as_percent_of_their_mean_size": 28.7}}}, {"quantity": "the activation energy at a fixed concentration of vacancies, in eV", "methods_and_checks": ["Calculated in the DFT code at 0 K, at r²SCAN's structures, which began from a learned potential's search. The other methods are single points. In compounds, activation energies were on average 51% off the measured ones, and 9 of 10 were too high. That misses our mark for the values."], "members": [{"member": "TiB₂ (Ti site)", "note": "Its own record lists a doubt.", "r²SCAN": 4.97, "PBEsol": 5.11, "RPBE": 4.75, "optB86b-vdW": 4.93}, {"member": "ZrB₂ (Zr site)", "note": "A host atom's hop limits the path, and atoms can take wrong sites well under its top. Cycles with two host atoms on wrong sites weren't tried, so the barrier is an upper bound. Its own record lists a doubt.", "r²SCAN": 4.37, "PBEsol": 4.62, "RPBE": 4.31, "optB86b-vdW": 4.44}, {"member": "NbB₂ (Nb site)", "note": "A host atom's hop limits the path, and atoms can take wrong sites well under its top. Cycles with two host atoms on wrong sites weren't tried, so the barrier is an upper bound. Its own record lists a doubt.", "r²SCAN": 4.73, "PBEsol": 5.01, "RPBE": 4.62, "optB86b-vdW": 4.69}, {"member": "MoP (Mo site)", "r²SCAN": 3.76, "PBEsol": 3.9, "RPBE": 3.57, "optB86b-vdW": 3.72}, {"member": "HfB₂ (Hf site)", "note": "Its own record lists a doubt.", "r²SCAN": 4.81, "PBEsol": 5.03, "RPBE": 4.63, "optB86b-vdW": 4.81}, {"member": "TaB₂ (Ta site)", "note": "A host atom's hop limits the path, and atoms can take wrong sites well under its top. Cycles with two host atoms on wrong sites weren't tried, so the barrier is an upper bound. Its own record lists a doubt.", "r²SCAN": 4.81, "PBEsol": 5.04, "RPBE": 4.62, "optB86b-vdW": 4.7}, {"member": "IrO₂ (Ir site)", "note": "Its own record lists a doubt.", "r²SCAN": 4.72, "PBEsol": 4.47, "RPBE": 3.89, "optB86b-vdW": 4.34}], "agreement": {"margin": 0.05, "all methods": {"on_each_member's_sign": {"agree": 7, "disagree": 0}, "on_each_pair's_order": {"agree": 16, "disagree": 1, "too_close_to_tell": 4}}, "PBEsol against r²SCAN": {"on_each_member's_sign": {"agree": 7, "disagree": 0}, "on_each_pair's_order": {"agree": 16, "disagree": 1, "too_close_to_tell": 4}, "mean_difference": 0.144, "mean_absolute_difference_as_percent_of_the_mean_size": 4.7, "mean_absolute_difference_in_changes_between_members_as_percent_of_their_mean_size": 41.3}, "RPBE against r²SCAN": {"on_each_member's_sign": {"agree": 7, "disagree": 0}, "on_each_pair's_order": {"agree": 16, "disagree": 1, "too_close_to_tell": 4}, "mean_difference": -0.254, "mean_absolute_difference_as_percent_of_the_mean_size": 5.5, "mean_absolute_difference_in_changes_between_members_as_percent_of_their_mean_size": 55.2}, "optB86b-vdW against r²SCAN": {"on_each_member's_sign": {"agree": 7, "disagree": 0}, "on_each_pair's_order": {"agree": 17, "disagree": 1, "too_close_to_tell": 3}, "mean_difference": -0.0771, "mean_absolute_difference_as_percent_of_the_mean_size": 2.1, "mean_absolute_difference_in_changes_between_members_as_percent_of_their_mean_size": 34.1}}}, {"quantity": "the binding energy of the lowest pair of the guest and a vacancy, positive where they attract, in eV", "methods_and_checks": ["Calculated in the DFT code at 0 K, at r²SCAN's structures, which began from a learned potential's search. The other methods are single points. In compounds, activation energies were on average 51% off the measured ones, and 9 of 10 were too high. That misses our mark for the values."], "members": [{"member": "TiB₂ (Ti site)", "note": "Its own record lists a doubt.", "r²SCAN": 0.75, "PBEsol": 0.78, "RPBE": 0.72, "optB86b-vdW": 0.75}, {"member": "ZrB₂ (Zr site)", "note": "A host atom's hop limits the path, and atoms can take wrong sites well under its top. Cycles with two host atoms on wrong sites weren't tried, so the barrier is an upper bound. Its own record lists a doubt.", "r²SCAN": 0.65, "PBEsol": 0.69, "RPBE": 0.65, "optB86b-vdW": 0.67}, {"member": "NbB₂ (Nb site)", "note": "A host atom's hop limits the path, and atoms can take wrong sites well under its top. Cycles with two host atoms on wrong sites weren't tried, so the barrier is an upper bound. Its own record lists a doubt.", "r²SCAN": -0.02, "PBEsol": -0.01, "RPBE": -0.01, "optB86b-vdW": -0.02}, {"member": "MoP (Mo site)", "r²SCAN": 0.19, "PBEsol": 0.19, "RPBE": 0.18, "optB86b-vdW": 0.18}, {"member": "HfB₂ (Hf site)", "note": "Its own record lists a doubt.", "r²SCAN": 0.62, "PBEsol": 0.65, "RPBE": 0.6, "optB86b-vdW": 0.63}, {"member": "TaB₂ (Ta site)", "note": "A host atom's hop limits the path, and atoms can take wrong sites well under its top. Cycles with two host atoms on wrong sites weren't tried, so the barrier is an upper bound. Its own record lists a doubt.", "r²SCAN": -0.02, "PBEsol": -0.02, "RPBE": -0.03, "optB86b-vdW": -0.03}, {"member": "IrO₂ (Ir site)", "note": "Its own record lists a doubt.", "r²SCAN": 0.12, "PBEsol": 0.03, "RPBE": 0.04, "optB86b-vdW": 0.02}], "agreement": {"margin": 0.05, "all methods": {"on_each_member's_sign": {"agree": 4, "disagree": 0, "too_close_to_tell": 3}, "on_each_pair's_order": {"agree": 17, "disagree": 0, "too_close_to_tell": 4}}, "PBEsol against r²SCAN": {"on_each_member's_sign": {"agree": 4, "disagree": 0, "too_close_to_tell": 3}, "on_each_pair's_order": {"agree": 17, "disagree": 0, "too_close_to_tell": 4}, "mean_difference": 0.00286, "mean_absolute_difference_as_percent_of_the_mean_size": 8.4, "mean_absolute_difference_in_changes_between_members_as_percent_of_their_mean_size": 11.6}, "RPBE against r²SCAN": {"on_each_member's_sign": {"agree": 4, "disagree": 0, "too_close_to_tell": 3}, "on_each_pair's_order": {"agree": 18, "disagree": 0, "too_close_to_tell": 3}, "mean_difference": -0.02, "mean_absolute_difference_as_percent_of_the_mean_size": 6.8, "mean_absolute_difference_in_changes_between_members_as_percent_of_their_mean_size": 8.2}, "optB86b-vdW against r²SCAN": {"on_each_member's_sign": {"agree": 4, "disagree": 0, "too_close_to_tell": 3}, "on_each_pair's_order": {"agree": 17, "disagree": 0, "too_close_to_tell": 4}, "mean_difference": -0.0129, "mean_absolute_difference_as_percent_of_the_mean_size": 6.3, "mean_absolute_difference_in_changes_between_members_as_percent_of_their_mean_size": 9.9}}}]}